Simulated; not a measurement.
{"formula": "Ba4Ag3Ge20", "space_group": "Pm-3n", "property": "relaxed structure and ground state", "method": {"name": "PBEsol", "program": "dft", "in_general": "The crystal is relaxed with density functional theory in a plane-wave PAW code, using PBEsol, a GGA functional, with spin. DFT starts from a learned potential's guess (PET-MAD or PET-OMat) where that lies near the starting structure, and from the starting structure too where the guess goes far. A few collinear magnetic orders are tried wherever a moment survives, and the relaxation keeps the starting symmetry unless such an order lowers it. All this is at 0 K, for perfectly ordered crystals, without zero-point energy, spin–orbit coupling, a Hubbard U or long-range dispersion forces."}, "structure": {"cell": {"a": 10.804}, "sites": [["Ba", "2a", 0, 0, 0], ["Ba", "6c", 0.25, 0, 0.5], ["Ag", "6d", 0.25, 0.5, 0], ["Ge", "16i", 0.183, 0.183, 0.183], ["Ge", "24k", 0, 0.1156, 0.3084]], "relaxed_in": "PBEsol", "starting_structure": "a calculated one from the Materials Project", "before_relaxation": {"space_group": "Pm-3n", "cell": {"a": 11.02}, "sites": [["Ba", "2a", 0, 0, 0], ["Ba", "6c", 0.25, 0, 0.5], ["Ag", "6d", 0.25, 0.5, 0], ["Ge", "16i", 0.1829, 0.1829, 0.1829], ["Ge", "24k", 0, 0.1152, 0.3073]]}}, "values": {"volume_Å3_per_atom": 23.36, "density_g_per_cm3": 6.12, "formation_energy_eV_per_atom": -0.303, "band_gap_eV": 0.0, "magnetic_order": "none"}, "notes_on_the_results": {"notes": ["Relaxed Ba₄Ag₃Ge₂₀: space group Pm-3n, 54 atoms in the primitive cell, 23.36 Å³ per atom, 6.12 g/cm³", "Neighbours: Ba1 has 20 Ge (8 at 3.42 and 12 at 3.56 Å). Ba2 has 16 Ge (8 at 3.63 and 8 at 4.02 Å) and 4 Ag at 3.82 Å [4 more Ge at 4.20 Å]. Ag has 4 Ge at 2.53 Å and 4 Ba at 3.82 Å. Ge1 has 4 Ge (3 at 2.50 and 1 at 2.51 Å), 4 Ba (1 at 3.42 and 3 at 4.02 Å) and 3 Ag at 4.02 Å [9 more Ge at 3.95 to 4.06 Å]. Ge2 has 3 Ge at 2.50 Å, 1 Ag at 2.53 Å and 3 Ba (1 at 3.56 and 2 at 3.63 Å) [1 more Ba at 4.20 Å].", "Formation energy: −0.303 eV per atom, from bcc Ba (space group Im-3m), fcc Ag (space group Fm-3m) and Ge (space group Fd-3m).", "Magnetism: no moments survive from a start with parallel spins.", "Band gap (PBEsol): none, so it is a metal. The density of states at the Fermi level, averaged over about 0.1 eV, is 0.30 per eV per atom."]}, "run_times": {"this_calculation": ["The learned potential PET-MAD, first guess at the structure, which DFT may not use (54 atoms): 9 s on 4 vCPUs (AMD EPYC).", "PBEsol single point, 3 runs (54 atoms): from 17 s (32 k-points, spin-polarised, light settings) to 23 s (3×3×3 k-mesh, spin-polarised) on 16 vCPUs, summing to 61 s.", "PBEsol single point (54 atoms, 32 k-points, light settings): 23 s on 4 vCPUs (AMD EPYC).", "PBEsol relaxation (54 atoms, 32 k-points, 5 steps): 32 s on 16 vCPUs (AMD EPYC).", "PBEsol single point with band energies, 2 runs (54 atoms, 54 k-points, bands at 19 k-points): 30 to 47 s each on 16 vCPUs.", "Together these used 47 vCPU-minutes."]}}